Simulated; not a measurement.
{"formula": "Ti4ZnAl5", "space_group": "P4/m", "property": "orbital make-up of the electronic states", "method": {"name": "r²SCAN, with Löwdin's projections of the states", "program": "our DFT code", "known_error": "In our tests on 61 crystals, our DFT code and VASP agreed within 0.05 eV on a centre and 1 point on a share nine times in ten, but another choice of orbitals often changes a share by 10 to 60% of itself, and typically moves a centre by 0.1 eV, or by 0.3 for an early metal's d and 0.7 for a metal's p."}, "notes": ["Our DFT code projects the states on free atoms' orbitals, made orthogonal by Löwdin's method, and our own script averages over energy, so counts and shares are approximate.", "A shell's centre is the mean energy of the middle 80% of its filled states, over all its element's atoms, and its marks are the means around their 10% and 90% points. Its count includes its share of the bonds, so a formally empty shell has one too.", "In our tests against measurement (in arXiv:1505.05245 and arXiv:2007.11150), r²SCAN put the d states of Zn and Cd 1.6 to 3.2 eV too high.", "Energies are from the Fermi level, and states are counted down to −17 eV. A shell may have gaps between its marks, so its centre is a mean and needn't be a level. Weight in a distant band can pull a mark far out, and the centre too.", "Densities of states are of both spins, and are converged to about 5%, except beside narrow peaks and in dips. Those at the Fermi level are averaged over about 0.1 eV, so beside a steep edge they take in its tail.", "The rest of the states lies in shells that aren't named, such as most elements' outer s, or in no orbital, as between the atoms. Most metals' empty p shells aren't projected on, so their neighbours' counts and shares take in part of that weight."], "structure": {"cell": {"a": 6.29, "c": 3.985}, "sites": [["Ti", "4j", 0.1979, 0.382, 0], ["Zn", "1a", 0, 0, 0], ["Al", "1d", 0.5, 0.5, 0.5], ["Al", "4k", 0.1002, 0.6933, 0.5]], "relaxed_in": "r²SCAN", "starting_structure": "a calculated one, made by putting other elements into a structure from the Materials Project or the Crystallography Open Database and relaxing it with the learned potential PET-OMat"}, "values": {"filled_shells": {"Ti 3d": {"electrons_per_atom": 3.0, "centre_eV": -1.43, "lower_mark_eV": -4.1, "upper_mark_eV": -0.3}, "Zn 3d": {"electrons_per_atom": 9.9, "centre_eV": -7.55, "lower_mark_eV": -7.7, "upper_mark_eV": -7.3}, "Al 3p": {"electrons_per_atom": 2.5, "centre_eV": -3.15, "lower_mark_eV": -7.0, "upper_mark_eV": -0.9}}, "states_at_the_fermi_level_per_eV_per_atom": 0.53, "mean_states_per_eV_per_atom_in_ranges_from_the_fermi_level": {"−1.5 to 0 eV": 0.72, "−0.3 to 0 eV": 0.59, "0 to 0.3 eV": 0.58, "0 to 1.5 eV": 0.61}, "shares_at_the_fermi_level_percent": {"Ti 3d": 76, "Al 3p": 14, "the rest": 9}, "states_at_the_fermi_level_per_eV_per_atom_of_its_element": {"Ti 3d": 1.01, "Zn 3d": 0.013, "Al 3p": 0.15}}, "ground_state": {"method": "r²SCAN", "program": "our DFT code", "energy_above_hull_meV_per_atom": 7, "magnetic_order": "none"}, "notes_on_the_results": {"notes": ["Within 1.5 eV of the Fermi level the density of states, per eV and atom and averaged over about 0.1 eV, is highest (1.14) at the upper end of that range. Within 1.5 eV of the Fermi level it is lowest (0.43) at +0.45 eV."]}, "run_times": {"this_property": ["Our DFT code, r²SCAN single point with density of states (10 atoms, 324 k-points, 2,057-point k-mesh for the density of states): 17 s on 16 vCPUs (AMD EPYC)."]}}